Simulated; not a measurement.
{"formula": "LaYMgAg", "space_group": "F-43m", "property": "orbital make-up of the electronic states", "method": {"name": "r²SCAN, with Löwdin's projections of the states", "program": "our DFT code", "known_error": "In our tests on 61 crystals, our DFT code and VASP agreed within 0.05 eV on a centre and 1 point on a share nine times in ten, but another choice of orbitals often changes a share by 10 to 60% of itself, and typically moves a centre by 0.1 eV, or by 0.3 for an early metal's d and 0.7 for a metal's p."}, "notes": ["Our DFT code projects the states on free atoms' orbitals, made orthogonal by Löwdin's method, and our own script averages over energy, so counts and shares are approximate.", "A shell's centre is the mean energy of the middle 80% of its filled states, over all its element's atoms, and its marks are the means around their 10% and 90% points. Its count includes its share of the bonds, so a formally empty shell has one too.", "Energies are from the Fermi level, and states are counted down to −12 eV, or −17 for La 5d and Y 4d. A shell may have gaps between its marks, so its centre is a mean and needn't be a level. Weight in a distant band can pull a mark far out, and the centre too.", "Densities of states are of both spins, and are converged to about 5%, except beside narrow peaks and in dips. Those at the Fermi level are averaged over about 0.1 eV, so beside a steep edge they take in its tail.", "The rest of the states lies in shells that aren't named, such as most elements' outer s, or in no orbital, as between the atoms. Most metals' empty p shells aren't projected on, so their neighbours' counts and shares take in part of that weight.", "The d shells of La and Y are wide enough to take in part of the neighbours' states, so their weight in the filled states and at the Fermi level can be too high.", "The f shell of La is empty in the free atom, so its count is mixed in from other states, and its weight in the filled states and at the Fermi level depends much on the projection."], "structure": {"cell": {"a": 7.628}, "sites": [["La", "4a", 0, 0, 0], ["Y", "4b", 0.5, 0.5, 0.5], ["Mg", "4c", 0.25, 0.25, 0.25], ["Ag", "4d", 0.75, 0.75, 0.75]], "relaxed_in": "r²SCAN", "starting_structure": "a calculated one from the Alexandria database"}, "values": {"filled_shells": {"La 5d": {"electrons_per_atom": 2.8, "centre_eV": -1.46, "lower_mark_eV": -3.8, "upper_mark_eV": -0.2}, "La 4f": {"electrons_per_atom": 0.1, "centre_eV": -0.93, "lower_mark_eV": -4.1, "upper_mark_eV": -0.1}, "Y 4d": {"electrons_per_atom": 2.0, "centre_eV": -1.36, "lower_mark_eV": -3.7, "upper_mark_eV": -0.2}, "Ag 4d": {"electrons_per_atom": 9.7, "centre_eV": -4.83, "lower_mark_eV": -4.9, "upper_mark_eV": -4.7}}, "states_at_the_fermi_level_per_eV_per_atom": 1.03, "mean_states_per_eV_per_atom_in_ranges_from_the_fermi_level": {"−1.5 to 0 eV": 0.73, "−0.3 to 0 eV": 0.81, "0 to 0.3 eV": 1.47, "0 to 1.5 eV": 1.09}, "shares_at_the_fermi_level_percent": {"La 5d": 43, "Y 4d": 34, "Ag 4d": 3, "La 4f": 3, "the rest": 17}, "states_at_the_fermi_level_per_eV_per_atom_of_its_element": {"La 5d": 1.76, "La 4f": 0.12, "Y 4d": 1.39, "Ag 4d": 0.14}}, "ground_state": {"method": "r²SCAN", "program": "our DFT code", "energy_above_hull_meV_per_atom": 94, "magnetic_order": "none"}, "notes_on_the_results": {"notes": ["Within 1.5 eV of the Fermi level the density of states, per eV and atom and averaged over about 0.1 eV, is highest (1.98) at +1.15 eV. Within 1.5 eV of the Fermi level it is lowest (0.22) at +0.75 eV."]}, "run_times": {"this_property": ["Our DFT code, r²SCAN single point with density of states (4 atoms, 8×8×8 k-mesh, 15×15×15 k-mesh for the density of states): 31 s on 4 vCPUs (Intel Xeon)."]}}